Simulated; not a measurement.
{"material": "amorphous Si₅₉Ca₄₁ oxide", "family": "silicate glasses and oxynitrides", "design": {"base": "Si", "second": "Ca", "second_percent": 41, "third": null, "third_percent": 0, "fourth": null, "fourth_percent": 0, "nitrogen": 0}, "nominal_atomic_percent": {"Ca": 15.83, "O": 61.39, "Si": 22.78}, "method": "The learned potential PET-MAD-S 1.6 cooled 6 melts of about 101 atoms (starting temperature 3700 to 4200 K) at 82 to 93 K/ps, with its pressure corrected to DFT's, to 45% of their starting temperature, and then to 300 K in a few ps. r²SCAN+rVV10 then relaxed each glass's atoms and volume at 0 K. Springs kept the hot anions from pairing. So fast a quench leaves more disorder than a real glass has, and the composition may really crystallise or unmix. VASP then calculated the cells in r²SCAN+rVV10 at one k-point, without spin. A cell counts as relaxed if no force is over 0.15 eV/Å. A learned potential proposes how the ions follow a strain or a field, and directions in which it slides are pinned. That can leave one cell's modulus a fifth too high. The moduli are Voigt's averages, an upper bound. Neighbours are counted within 1.32 times the cation's usual distance to its three nearest anions, and their means are over the cations. The mean bond length averages each kind of bond's median. The formation energy is from the elements' crystals and molecules, whose runs had their own cutoff and k-meshes, with no correction. The electrons' responses are plain r²SCAN's. The spectrum is of independent electrons on a finer mesh, with the empty bands raised by HSE06's shift. Tauc's line is fitted where α is 30,000 to 200,000 per cm, and no gap is given where it ends well below the cells' lowest transitions. The index is at 633 nm, from ε∞ in a finite field, with that spectrum's dispersion.", "check_against_measurements": {"summary": "Against measurements on dense films and bulk glasses of oxides and oxynitrides, this method's mean error, and its root-mean-square error in a change, were: density 1% low and 5% (45 cases); Young's modulus 18% low and 21% (29 cases); index 1% high and 3% (34 cases); dielectric constant κ 3% low and 37% (76 cases); Tauc gap 13% low and 23% (31 cases, and 1 with no value). Over amorphous materials of all sorts, they were 1% high and 2% for 50 bond lengths, and 1% high and 13% for 53 coordination numbers. No formation energy or thermal conductivity was compared.", "properties": {"density": {"bar": "met", "least_change_taken_as_resolved": "12%"}, "Young's modulus": {"bar": "missed, with an error in a change of 21% (23% among films), against a bar of 11% and 64% for predicting no change", "least_change_taken_as_resolved": "26%"}, "refractive index": {"bar": "missed, with an error in a change of 4.1% among films, against a bar of 3.5% and 19% for predicting no change", "least_change_taken_as_resolved": "7%"}, "dielectric constant κ": {"bar": "missed, with an error in a change of 37% (45% among films), against a bar of 15% and 90% for predicting no change", "least_change_taken_as_resolved": "57%"}, "Tauc gap": {"bar": "missed, with an error in a change of 23%, against a bar of 9% and 39% for predicting no change", "least_change_taken_as_resolved": "26%"}, "mean bond length": {"bar": "missed, with an error in a change of 2.7% among films, against a bar of 2% and 22% for predicting no change", "least_change_taken_as_resolved": "4%"}, "mean coordination number": {"bar": "missed, with an error in a change of 13% (15% among films), against a bar of 10% and 69% for predicting no change", "least_change_taken_as_resolved": "17%"}}}, "density_g_per_cm3": {"mean": 2.713, "standard_error": 0.036, "cells": 6}, "youngs_modulus_gpa": {"mean": 71.015, "standard_error": 2.387, "cells": 5}, "refractive_index": {"mean": 1.606, "standard_error": 0.012, "cells": 4}, "static_dielectric_constant": {"mean": 7.675, "standard_error": 0.435, "cells": 4}, "tauc_gap_ev": {"mean": 6.457, "standard_error": 0.048, "cells": 4}, "mean_coordination": {"mean": 4.868, "standard_error": 0.038, "cells": 6}, "mean_bond_length_angstrom": {"mean": 2.015, "standard_error": 0.007, "cells": 6}, "formation_energy_ev_per_atom": {"mean": -3.159, "standard_error": 0.005, "cells": 6}, "reuss_lower_bound_on_youngs_modulus_gpa": 66.606, "neighbours": {"Ca": {"O": {"number": 6.094, "median_distance_angstrom": 2.381}}, "O": {"Ca": {"number": 1.573, "median_distance_angstrom": 2.381}, "Si": {"number": 1.489, "median_distance_angstrom": 1.63}}, "Si": {"O": {"number": 4.014, "median_distance_angstrom": 1.63}}}, "spectrum": {"note": "Near and below the gap it includes the defect states that so fast a quench leaves.", "photon_energy_ev": [5.5, 6.0, 6.5, 7.0, 7.5, 8.0, 8.5, 9.0, 9.5], "epsilon_2": [0.0, 0.009, 0.04, 0.125, 0.279, 0.527, 0.914, 1.442, 2.012]}, "notes_on_the_results": {"remarks": ["Cell 4 gave no elastic constants. They came out unstable, which this method's noise can cause.", "HSE06's highest filled and lowest empty levels at Γ, which may be a defect's, lie 5.52, 5.61, 5.84, 5.60 eV apart in the cells. It puts the six levels on each side of the gap 1.19 eV further apart, on average, than r²SCAN does.", "Tauc's line is fitted to the cells' mean r²SCAN spectrum of independent electrons, raised by that much, where α is 30,000 to 200,000 cm⁻¹. α first reaches 10,000 cm⁻¹ at 6.65 eV and 100,000 cm⁻¹ at 7.95 eV.", "The cells' own indices are 1.572, 1.616, 1.606, 1.629, and those cells' mean density is 2.704 g/cm³."]}, "run_times": ["melt and quench on the learned potential PET-MAD-S 1.6 (with VASP's single points, to correct its pressure), 6 runs (101 atoms): 5,665 to 7,943 s each on 4 vCPUs (AMD EPYC).", "r²SCAN+rVV10 relaxation in VASP, 6 runs (101 atoms): 325 to 562 s each on 16 vCPUs (AMD EPYC, Intel Xeon).", "r²SCAN response to a field in VASP, 4 runs (101 atoms): 1,352 to 2,038 s each on 16 vCPUs (AMD EPYC, Intel Xeon).", "r²SCAN response to a field in VASP (again, by damped steps, as the Born charges had missed their sum rule) (101 atoms): 3,876 s on 16 vCPUs (AMD EPYC).", "r²SCAN+rVV10 force constants in VASP, 4 runs (101 atoms): 446 to 1,249 s each on 16 vCPUs (AMD EPYC, Intel Xeon).", "r²SCAN+rVV10 elastic constants in VASP, 5 runs (101 atoms): 855 to 1,158 s each on 16 vCPUs (AMD EPYC, Intel Xeon).", "HSE06 levels in VASP, 4 runs (101 atoms): 156 to 573 s each on 16 vCPUs (AMD EPYC, Intel Xeon).", "r²SCAN optical spectrum in VASP, 4 runs (101 atoms): 409 to 1,372 s each on 16 vCPUs (AMD EPYC, Intel Xeon).", "r²SCAN+rVV10 elastic constants in VASP, with no result: 710 s on 16 vCPUs (Intel Xeon)."]}